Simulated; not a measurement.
{"material": "amorphous Si₇₅Al₂₅ oxide", "family": "silicate glasses and oxynitrides", "design": {"base": "Si", "second": "Al", "second_percent": 25, "third": null, "third_percent": 0, "fourth": null, "fourth_percent": 0, "nitrogen": 0}, "nominal_atomic_percent": {"Al": 8.7, "O": 65.22, "Si": 26.09}, "method": "One cell of this glass, which learned potentials quenched from the melt and DFT then relaxed. One cell's values scatter about the glass's. Springs kept the hot anions from pairing. So fast a quench leaves more disorder than a real glass has, and the composition may really crystallise or unmix. VASP then calculated the cells in r²SCAN+rVV10 at one k-point, without spin. A learned potential proposes how the ions follow a strain or a field, and directions in which it slides are pinned. That can leave one cell's modulus a fifth too high. The moduli are Voigt's averages, an upper bound. Neighbours are counted within 1.32 times the cation's usual distance to its three nearest anions, and their means are over the cations. The mean bond length averages each kind of bond's median. The formation energy is from the elements' crystals and molecules, with no correction. The electrons' responses are plain r²SCAN's. The spectrum is of independent electrons on a finer mesh, with the empty bands raised by HSE06's shift. Tauc's line is fitted where α is 30,000 to 200,000 per cm, and no gap is given where it ends well below the cells' lowest transitions. The index is at 633 nm, from ε∞ in a finite field, with that spectrum's dispersion.", "check_against_measurements": {"summary": "Against measurements on dense films and bulk glasses of oxides and oxynitrides, this method's mean error, and its root-mean-square error in a change, were: density 1% low and 5% (45 cases); Young's modulus 18% low and 21% (29 cases); index 1% high and 3% (34 cases); dielectric constant κ 3% low and 37% (76 cases); Tauc gap 13% low and 23% (31 cases, and 1 with no value). Over amorphous materials of all sorts, they were 1% high and 2% for 50 bond lengths, and 1% high and 13% for 53 coordination numbers. No formation energy or thermal conductivity was compared.", "properties": {"density": {"bar": "met", "least_change_taken_as_resolved": "12%"}, "Young's modulus": {"bar": "missed, with an error in a change of 21% (23% among films), against a bar of 11% and 64% for predicting no change", "least_change_taken_as_resolved": "26%"}, "refractive index": {"bar": "missed, with an error in a change of 4.1% among films, against a bar of 3.5% and 19% for predicting no change", "least_change_taken_as_resolved": "7%"}, "dielectric constant κ": {"bar": "missed, with an error in a change of 37% (45% among films), against a bar of 15% and 90% for predicting no change", "least_change_taken_as_resolved": "57%"}, "Tauc gap": {"bar": "missed, with an error in a change of 23%, against a bar of 9% and 39% for predicting no change", "least_change_taken_as_resolved": "26%"}, "mean bond length": {"bar": "missed, with an error in a change of 2.7% among films, against a bar of 2% and 22% for predicting no change", "least_change_taken_as_resolved": "4%"}, "mean coordination number": {"bar": "missed, with an error in a change of 13% (15% among films), against a bar of 10% and 69% for predicting no change", "least_change_taken_as_resolved": "17%"}}}, "atoms_in_the_cell": {"Al": 8, "O": 64, "Si": 26}, "density_g_per_cm3": 2.236, "youngs_modulus_gpa": 69.989, "mean_coordination": 3.971, "mean_bond_length_angstrom": 1.644, "formation_energy_ev_per_atom": -2.991, "bulk_modulus_gpa": 38.215, "shear_modulus_gpa": 29.29, "failures": [], "structure_from_the_learned_potential": {"cubic_cell_side_angstrom": 11.372, "positions_angstrom": {"Al": [[9.462, 10.978, 11.067], [7.419, 7.507, 7.253], [3.171, 6.016, 6.866], [1.97, 3.734, 6.44], [9.873, 6.968, 0.767], [3.023, 7.291, 9.739], [10.401, 3.063, 2.254], [2.696, 0.914, 7.446]], "O": [[6.967, 6.0, 7.963], [2.6, 8.926, 10.146], [3.684, 11.331, 10.624], [9.563, 7.408, 10.516], [1.337, 2.134, 7.0], [10.494, 8.84, 6.047], [5.569, 0.91, 0.748], [6.909, 7.853, 10.278], [8.616, 3.559, 9.924], [8.85, 8.162, 8.16], [10.047, 1.701, 3.185], [4.147, 10.025, 8.332], [11.078, 11.164, 10.307], [6.352, 6.235, 0.902], [7.07, 1.451, 2.801], [2.352, 8.329, 1.684], [1.922, 11.134, 8.715], [9.46, 10.248, 1.299], [10.911, 10.938, 4.536], [8.356, 0.306, 4.704], [11.282, 7.448, 1.54], [7.298, 3.026, 0.723], [5.489, 6.751, 4.999], [3.822, 2.07, 8.097], [5.09, 3.088, 2.132], [3.333, 0.308, 5.977], [11.089, 6.841, 7.603], [8.776, 4.166, 7.44], [6.165, 8.605, 7.609], [4.24, 8.938, 5.891], [1.539, 6.419, 9.648], [8.971, 5.566, 1.287], [3.735, 4.26, 6.735], [3.583, 1.704, 3.804], [3.833, 10.507, 1.791], [8.298, 7.899, 1.642], [10.31, 1.822, 5.742], [1.672, 6.242, 3.114], [4.466, 6.658, 10.425], [0.004, 4.3, 2.8], [4.248, 8.363, 3.363], [6.124, 3.543, 7.828], [4.99, 8.458, 0.799], [3.671, 7.375, 7.96], [10.857, 4.794, 9.125], [11.13, 0.112, 7.54], [7.349, 5.94, 3.333], [5.624, 0.037, 4.482], [9.458, 8.952, 3.653], [1.546, 4.147, 4.879], [10.462, 2.439, 8.347], [6.997, 4.72, 5.626], [0.682, 8.609, 3.815], [8.584, 1.068, 10.935], [11.326, 9.186, 8.557], [8.58, 9.887, 10.057], [7.954, 7.202, 5.638], [5.145, 2.209, 5.818], [2.604, 3.865, 2.527], [1.616, 5.174, 7.442], [10.005, 2.968, 0.638], [3.009, 6.762, 5.341], [3.098, 1.598, 1.253], [7.268, 10.133, 2.852]], "Si": [[4.204, 7.711, 4.819], [6.992, 6.167, 4.875], [3.573, 2.602, 2.452], [4.045, 0.371, 0.771], [4.612, 8.749, 7.44], [8.424, 8.34, 9.891], [5.685, 7.297, 11.237], [4.773, 2.991, 7.173], [1.131, 7.655, 2.54], [8.639, 2.615, 11.25], [9.648, 3.783, 8.737], [9.888, 0.833, 4.502], [7.061, 0.127, 3.724], [10.766, 9.317, 4.507], [0.551, 5.841, 8.551], [6.276, 2.129, 1.569], [7.662, 6.316, 1.823], [1.452, 4.663, 3.359], [11.077, 1.652, 7.119], [3.86, 8.889, 1.885], [4.418, 0.998, 5.002], [3.144, 10.28, 9.57], [10.439, 8.293, 7.546], [7.224, 4.605, 7.241], [8.626, 9.388, 2.341], [0.23, 10.734, 8.895]]}}, "structure_relaxed_by_dft": {"cubic_cell_side_angstrom": 11.352, "positions_angstrom": {"Al": [[9.435, 10.966, 11.047], [7.405, 7.504, 7.227], [3.156, 6.01, 6.846], [1.964, 3.723, 6.443], [9.859, 6.96, 0.764], [3.024, 7.276, 9.718], [10.388, 3.044, 2.238], [2.676, 0.912, 7.442]], "O": [[6.935, 6.003, 7.938], [2.606, 8.907, 10.133], [3.686, 11.315, 10.602], [9.556, 7.394, 10.49], [1.321, 2.129, 6.995], [10.478, 8.827, 6.032], [5.575, 0.922, 0.749], [6.905, 7.843, 10.256], [8.586, 3.567, 9.917], [8.836, 8.142, 8.138], [10.008, 1.694, 3.171], [4.134, 10.019, 8.308], [11.056, 11.146, 10.311], [6.348, 6.207, 0.887], [7.047, 1.435, 2.824], [2.357, 8.317, 1.673], [1.909, 11.114, 8.71], [9.423, 10.231, 1.289], [10.9, 10.925, 4.521], [8.341, 0.282, 4.713], [11.258, 7.46, 1.537], [7.316, 3.033, 0.769], [5.489, 6.748, 4.997], [3.803, 2.065, 8.082], [5.088, 3.095, 2.142], [3.3, 0.303, 5.97], [11.074, 6.824, 7.581], [8.766, 4.189, 7.434], [6.156, 8.605, 7.58], [4.224, 8.938, 5.864], [1.535, 6.418, 9.637], [8.973, 5.543, 1.274], [3.731, 4.259, 6.73], [3.581, 1.681, 3.784], [3.844, 10.497, 1.782], [8.287, 7.871, 1.636], [10.281, 1.821, 5.735], [1.658, 6.235, 3.104], [4.466, 6.638, 10.394], [11.348, 4.279, 2.805], [4.264, 8.344, 3.341], [6.122, 3.526, 7.82], [4.995, 8.442, 0.786], [3.664, 7.371, 7.935], [10.833, 4.794, 9.127], [11.093, 0.11, 7.542], [7.336, 5.912, 3.318], [5.606, 0.01, 4.501], [9.447, 8.934, 3.64], [1.545, 4.15, 4.885], [10.427, 2.44, 8.34], [6.983, 4.702, 5.614], [0.698, 8.604, 3.811], [8.55, 1.071, 10.908], [11.31, 9.166, 8.547], [8.578, 9.875, 10.017], [7.954, 7.179, 5.62], [5.125, 2.202, 5.804], [2.601, 3.864, 2.535], [1.612, 5.163, 7.437], [10.017, 2.949, 0.618], [3.002, 6.753, 5.321], [3.098, 1.611, 1.236], [7.241, 10.094, 2.859]], "Si": [[4.2, 7.701, 4.8], [6.984, 6.147, 4.86], [3.568, 2.602, 2.448], [4.05, 0.383, 0.764], [4.6, 8.745, 7.412], [8.417, 8.326, 9.863], [5.683, 7.276, 11.207], [4.765, 2.985, 7.165], [1.134, 7.652, 2.532], [8.629, 2.615, 11.236], [9.625, 3.788, 8.735], [9.865, 0.831, 4.496], [7.039, 0.105, 3.739], [10.755, 9.304, 4.495], [0.549, 5.831, 8.544], [6.276, 2.132, 1.589], [7.656, 6.282, 1.809], [1.444, 4.658, 3.363], [11.044, 1.65, 7.115], [3.865, 8.879, 1.87], [4.396, 0.982, 4.999], [3.139, 10.264, 9.555], [10.424, 8.277, 7.53], [7.207, 4.6, 7.231], [8.603, 9.364, 2.335], [0.224, 10.714, 8.895]]}}, "run_times": ["melt and quench on the learned potential PET-MAD-S 1.6, 6 runs (98 to 103 atoms): 2,923 to 7,748 s each on 4 vCPUs (AMD EPYC, Intel Xeon).", "r²SCAN+rVV10 relaxation in VASP, 6 runs (98 to 103 atoms): 267 to 566 s each on 16 vCPUs (AMD EPYC, Intel Xeon).", "r²SCAN response to a field in VASP, 4 runs (98 to 103 atoms): 607 to 1,367 s each on 16 vCPUs (AMD EPYC, Intel Xeon).", "r²SCAN+rVV10 force constants in VASP, 4 runs (98 to 103 atoms): 367 to 685 s each on 16 vCPUs (AMD EPYC, Intel Xeon).", "r²SCAN+rVV10 elastic constants in VASP, 6 runs (98 to 103 atoms): 720 to 967 s each on 16 vCPUs (AMD EPYC, Intel Xeon).", "HSE06 levels in VASP, 4 runs (98 to 103 atoms): 103 to 163 s each on 16 vCPUs (AMD EPYC, Intel Xeon).", "r²SCAN optical spectrum in VASP, 4 runs (98 to 103 atoms): 388 to 460 s each on 16 vCPUs (Intel Xeon).", "r²SCAN response to a field in VASP (again, by damped steps, as the Born charges had missed their sum rule), 3 runs (98 to 103 atoms): 892 to 2,773 s each on 16 vCPUs (AMD EPYC, Intel Xeon)."]}